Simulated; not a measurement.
{"formula": "Ba3AuIn3", "space_group": "C2/m", "property": "Bader charges", "method": {"name": "r²SCAN, with Bader's analysis of the density", "program": "our DFT code", "known_error": "In our tests on over 100 crystals, our DFT code's and VASP's mean charges of an element differed by 0.01 e in the median, and by about 0.3 e at most, in perchlorates, where our DFT code's match a calculation with all the electrons."}, "notes": ["Sites are numbered by element in the order of the structure's list, and are given only where an element's atoms differ by 0.05 e or more.", "A Bader charge is not an oxidation state: in a salt it's usually smaller, and in an alloy it also counts how the atoms share the space.", "Our own script averages the atoms' charges, and gives any maximum of the density on a bond between two like atoms of a non-metal or metalloid to those atoms.", "Electrons between the atoms, as in an electride, count as an atom's unless the density has a maximum there.", "The values leave out spin–orbit coupling."], "structure": {"cell": {"a": 13.367, "b": 4.44, "c": 17.666, "beta": 105.76}, "sites": [["Ba", "4i", 0.0057, 0, 0.3896], ["Ba", "4i", 0.1204, 0, 0.9228], ["Ba", "4i", 0.2314, 0, 0.2393], ["Au", "4i", 0.3114, 0, 0.6259], ["In", "4i", 0.3072, 0, 0.4594], ["In", "4i", 0.4046, 0, 0.9219], ["In", "4i", 0.4837, 0, 0.7696]], "relaxed_in": "r²SCAN", "starting_structure": "a calculated one from the Alexandria database"}, "values": {"mean_charges_e": {"Ba": 1.16, "Au": -1.24, "In": -0.75}, "charges_of_unlike_sites_e": {"Ba1": 1.2, "Ba2": 1.12, "Ba3": 1.17, "In1": -0.24, "In2": -1.1, "In3": -0.91}, "mean_basin_volumes_Å3": {"Ba": 32.6, "Au": 32.7, "In": 40.6}}, "ground_state": {"method": "r²SCAN", "program": "our DFT code", "energy_above_hull_meV_per_atom": 74, "magnetic_order": "none"}, "run_times": {"this_property": ["Our DFT code, r²SCAN single point with Bader charges (14 atoms, 216 k-points): 24 s on 16 vCPUs (AMD EPYC)."]}}